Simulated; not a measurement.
{"material": "amorphous SiO₂/largely crystalline HfO₂ with an oxide layer of 75% Lu and 25% Rb", "family": "dipole layers between amorphous silica and largely crystalline hafnia", "design": {"dopant": "Rb", "codopant": "Lu", "share": 75}, "added_cations_1e14_per_cm2": {"Lu": 5.44, "Rb": 1.81}, "method": "Learned potentials made this structure. NEP89 quenched the two films, and PET-MAD relaxed them, and then, with every mass set to 25 u, melted the middle of the stack at 5000 K, held it at 3200 K for 4.5 ps, cooled it to 1400 K in 9 ps and then to 100 K, and relaxed it. r²SCAN at 500 eV (PAW, Γ point, dipole correction) then relaxed it for up to 12 steps, towards 0.12 eV/Å. Atoms tagged 0 stayed where the potentials put them, and those tagged 2 moved as one body. The undoped stacks' and crystalline oxides' values were calculated beforehand in the DFT code, with the same PAW files. A threshold shift is the vacuum step of a blank, which is the same stack with a layer of HfO₂, less this stack's.", "check_against_measurements": "This method missed its check: for six elements, differences between mean shifts were 0.32 V off, where 0.25 was allowed and predicting no change gives 0.44. That supports a large change's direction, and not its size. The other quantities are unchecked. No measured shift was compared for Lu. No measured shift was compared for Rb.", "limits": "There is no silicon channel, gate metal or fixed charge, and the layer was put at the interface by hand. The potentials have no explicit long-range electrostatics. PET-MAD's energies favour large dipoles more than r²SCAN's do, so it probably exaggerates differences between layers. The slab's free faces can set its gap. The melt's height is fixed by an assumed volume for each oxide, which the added thickness mostly repeats.", "note": "This is one small glass. Its step scatters from glass to glass by 0.6 to 1.2 V, depending on the layer, so only the mean of many is a prediction. A state's shares are as the DFT code divides it among the atoms, and another division would give other shares.", "zero_of_the_shifts": "The blank only adds HfO₂ to HfO₂, which should shift nothing, yet its vacuum step lies 0.26 ± 0.05 V from that of the stack with no layer, for an unknown cause. So the zero of these shifts is unsure by about that much, and those from the blank were mostly more negative than the measured ones.", "threshold_shift_of_all_cells_V": {"mean": -0.663, "standard_error": 0.092, "cells": 127, "mean_from_the_stack_with_no_layer": -0.401}, "r2SCAN": {"vacuum_step_hafnia_less_silica_eV": -1.285, "slab_gap_eV": 2.738, "highest_filled_state_shares": {"O": 0.93, "Si": 0.06, "Hf": 0.0, "Lu": 0.0, "Rb": 0.01}, "lowest_empty_state_shares": {"O": 0.41, "Si": 0.0, "Hf": 0.58, "Lu": 0.01, "Rb": 0.0}, "threshold_shift_V": 0.317, "largest_force_left_eV_per_angstrom": 0.076, "dopants": {"Lu": {"effective_coordination_number": 4.98, "oxygen_bond_angstrom": 2.203, "share_of_its_oxygens_on_Si": 0.35, "share_of_its_oxygens_on_Hf": 0.7}, "Rb": {"effective_coordination_number": 6.62, "oxygen_bond_angstrom": 2.972, "share_of_its_oxygens_on_Si": 0.88, "share_of_its_oxygens_on_Hf": 0.12}}, "Si_O_Si_bridges": 42, "oxygens_on_one_Si": 12, "O_O_bonds": 0}, "structure_from_the_learned_potentials": {"cell_angstrom": [10.5, 10.5, 29.0], "elements": "O O O Si O O Si O O Si Si Si O O Si Si O Si O Si O Si Si Si O O Si O Si O O O Si Si O O Si O O Si O O Si O O O O O O O O O O Si O Si Si O O Si O O O O O O O O Si O O O O Hf Hf O O O O O O O O Hf Hf O O Hf O O O Hf O O O O Hf Hf O O O O Hf O Hf O O O Hf O Hf Hf O O O O O Hf Hf Hf O O O Hf Hf O O Hf O Hf O O O Hf O Hf O O O O Hf O Hf O Lu O O Rb O O O O Lu O O Rb Lu O Lu Lu Lu O", "tags": "011011110011110001000010000011011101011110111101000011001110011110001010212112212221211212111111112222111222212212111221122122111222221121122211111111111111111111", "positions_angstrom": [[9.99, 1.163, 5.229], [7.468, 3.813, 10.209], [7.47, 2.889, 12.782], [6.334, 0.602, 7.019], [0.02, 8.547, 9.142], [10.071, 3.202, 15.382], [7.2, 6.366, 11.433], [1.138, 9.255, 11.476], [8.33, 4.993, 7.722], [7.31, 4.896, 8.986], [10.481, 1.634, 9.105], [4.188, 8.436, 9.722], [7.726, 9.671, 10.752], [0.125, 2.862, 10.13], [10.016, 8.405, 7.61], [2.273, 7.023, 6.839], [2.165, 5.665, 5.941], [8.833, 10.104, 16.44], [5.89, 4.426, 8.305], [10.462, 2.546, 6.018], [2.137, 4.033, 8.01], [7.879, 7.685, 5.796], [4.336, 5.644, 11.2], [8.198, 4.75, 6.105], [9.816, 9.944, 7.109], [5.176, 10.099, 6.467], [4.969, 8.501, 6.689], [7.59, 0.715, 6.0], [6.69, 2.907, 11.351], [7.362, 6.321, 9.777], [8.616, 7.689, 7.233], [0.873, 7.43, 17.494], [0.977, 3.754, 11.148], [1.201, 9.432, 9.944], [2.608, 6.528, 8.364], [5.053, 2.904, 11.737], [9.007, 10.452, 5.784], [4.747, 0.991, 15.241], [3.867, 4.784, 9.889], [7.641, 0.443, 9.797], [3.275, 2.418, 13.646], [3.49, 7.952, 6.244], [6.402, 9.321, 11.659], [8.944, 0.536, 17.821], [9.044, 1.056, 9.448], [1.099, 0.495, 9.326], [8.546, 9.016, 5.032], [0.333, 4.124, 12.537], [6.987, 0.029, 8.384], [0.841, 7.789, 6.888], [8.214, 6.169, 5.262], [1.482, 3.083, 5.658], [3.982, 7.159, 10.756], [3.208, 1.474, 14.968], [6.249, 7.796, 5.951], [5.566, 3.624, 6.906], [2.464, 5.136, 9.157], [6.264, 10.251, 12.931], [2.392, 2.911, 11.307], [2.477, 4.132, 6.426], [10.492, 2.224, 7.601], [8.401, 5.806, 12.278], [5.098, 9.445, 10.624], [2.758, 9.101, 9.349], [5.863, 5.41, 11.618], [5.664, 2.043, 7.219], [4.088, 3.887, 6.278], [4.992, 8.235, 8.278], [3.584, 3.29, 12.341], [6.736, 4.058, 5.858], [1.336, 5.138, 10.306], [9.41, 3.754, 5.675], [3.57, 0.389, 21.954], [9.431, 0.406, 19.814], [2.157, 5.646, 22.439], [2.33, 2.158, 20.309], [7.937, 8.764, 16.606], [8.778, 2.147, 23.919], [8.78, 9.143, 23.92], [2.631, 4.357, 18.048], [1.042, 0.396, 22.154], [6.293, 3.898, 22.154], [0.72, 9.147, 23.966], [6.518, 5.443, 18.366], [10.074, 0.396, 23.546], [8.349, 6.506, 17.959], [9.999, 8.696, 19.66], [2.158, 9.146, 22.439], [3.53, 4.946, 12.467], [8.779, 5.648, 23.921], [6.13, 7.468, 18.924], [9.302, 4.092, 19.702], [8.374, 0.691, 15.361], [9.377, 6.145, 15.06], [7.625, 5.628, 20.352], [3.363, 8.344, 16.19], [1.131, 7.348, 19.503], [6.041, 0.596, 19.771], [8.821, 7.39, 21.962], [3.528, 9.144, 23.912], [8.822, 0.392, 21.963], [0.719, 2.147, 23.967], [1.831, 9.601, 16.689], [4.673, 9.508, 19.756], [9.491, 7.321, 16.526], [6.294, 0.398, 22.154], [3.568, 3.893, 21.956], [1.04, 3.896, 22.151], [4.821, 7.396, 23.541], [6.143, 0.404, 17.821], [7.41, 9.147, 22.447], [2.156, 2.147, 22.439], [10.281, 3.87, 17.937], [5.967, 2.146, 23.967], [4.963, 5.26, 19.762], [10.058, 2.214, 20.005], [7.576, 1.707, 20.295], [4.821, 0.395, 23.539], [10.074, 3.896, 23.545], [3.387, 3.872, 19.783], [4.731, 2.176, 19.315], [1.043, 7.395, 22.153], [6.295, 7.398, 22.156], [1.205, 3.74, 16.488], [4.821, 3.896, 23.54], [5.968, 5.646, 23.968], [7.556, 9.398, 20.276], [4.42, 7.23, 20.073], [6.664, 1.491, 10.539], [7.408, 2.147, 22.446], [3.526, 2.144, 23.909], [3.528, 5.647, 23.911], [0.721, 5.645, 23.966], [10.074, 7.395, 23.545], [7.692, 3.782, 18.447], [8.378, 7.488, 19.807], [3.57, 7.392, 21.954], [6.727, 2.777, 15.931], [2.127, 9.0, 20.394], [8.819, 3.894, 21.963], [7.409, 5.647, 22.448], [5.968, 9.148, 23.967], [2.75, 0.278, 19.572], [2.105, 0.313, 15.13], [8.63, 2.577, 16.818], [3.442, 0.057, 17.675], [1.753, 5.322, 15.605], [3.825, 1.36, 9.466], [2.917, 2.533, 16.194], [5.2, 5.361, 16.946], [2.419, 5.781, 20.368], [1.085, 0.028, 18.494], [6.704, 1.333, 14.212], [6.646, 7.768, 12.001], [3.258, 7.464, 18.576], [1.107, 7.064, 12.912], [5.051, 2.19, 17.046], [10.282, 9.35, 16.107], [3.228, 6.195, 16.77], [9.159, 4.457, 13.684], [5.016, 9.07, 17.523], [10.158, 6.02, 19.892]]}, "structure_after_r2SCAN": {"cell_angstrom": [10.5, 10.5, 29.0], "elements": "O O O Si O O Si O O Si Si Si O O Si Si O Si O Si O Si Si Si O O Si O Si O O O Si Si O O Si O O Si O O Si O O O O O O O O O O Si O Si Si O O Si O O O O O O O O Si O O O O Hf Hf O O O O O O O O Hf Hf O O Hf O O O Hf O O O O Hf Hf O O O O Hf O Hf O O O Hf O Hf Hf O O O O O Hf Hf Hf O O O Hf Hf O O Hf O Hf O O O Hf O Hf O O O O Hf O Hf O Lu O O Rb O O O O Lu O O Rb Lu O Lu Lu Lu O", "tags": "011011110011110001000010000011011101011110111101000011001110011110001010212112212221211212111111112222111222212212111221122122111222221121122211111111111111111111", "positions_angstrom": [[9.99, 1.163, 5.229], [7.478, 3.815, 10.194], [7.431, 2.93, 12.737], [6.334, 0.602, 7.019], [0.018, 8.554, 9.143], [9.96, 3.257, 15.277], [7.173, 6.396, 11.393], [1.152, 9.332, 11.451], [8.33, 4.993, 7.722], [7.31, 4.896, 8.986], [10.47, 1.626, 9.097], [4.171, 8.443, 9.706], [7.69, 9.669, 10.766], [0.083, 2.877, 10.094], [10.016, 8.405, 7.61], [2.273, 7.023, 6.839], [2.165, 5.665, 5.941], [8.723, 10.188, 16.322], [5.89, 4.426, 8.305], [10.462, 2.546, 6.018], [2.137, 4.033, 8.01], [7.879, 7.685, 5.796], [4.327, 5.66, 11.186], [8.198, 4.75, 6.105], [9.816, 9.944, 7.109], [5.176, 10.099, 6.467], [4.969, 8.501, 6.689], [7.59, 0.715, 6.0], [6.662, 2.92, 11.303], [7.316, 6.337, 9.74], [8.616, 7.689, 7.233], [0.775, 7.539, 17.329], [0.94, 3.77, 11.099], [1.205, 9.457, 9.918], [2.608, 6.528, 8.364], [5.027, 2.906, 11.682], [9.007, 10.452, 5.784], [4.64, 0.975, 15.167], [3.864, 4.8, 9.877], [7.635, 0.433, 9.799], [3.225, 2.385, 13.535], [3.49, 7.952, 6.244], [6.349, 9.326, 11.647], [8.848, 0.617, 17.703], [9.058, 1.008, 9.47], [1.109, 0.507, 9.279], [8.546, 9.016, 5.032], [0.283, 4.123, 12.484], [6.987, 0.029, 8.384], [0.841, 7.789, 6.888], [8.214, 6.169, 5.262], [1.482, 3.083, 5.658], [3.981, 7.172, 10.743], [3.103, 1.443, 14.852], [6.249, 7.796, 5.951], [5.566, 3.624, 6.906], [2.458, 5.14, 9.149], [6.19, 10.254, 12.915], [2.364, 2.942, 11.225], [2.477, 4.132, 6.426], [10.492, 2.224, 7.601], [8.426, 5.859, 12.168], [5.063, 9.47, 10.605], [2.745, 9.094, 9.31], [5.856, 5.416, 11.604], [5.664, 2.043, 7.219], [4.088, 3.887, 6.278], [4.992, 8.235, 8.278], [3.551, 3.299, 12.268], [6.736, 4.058, 5.858], [1.304, 5.161, 10.274], [9.41, 3.754, 5.675], [3.492, 0.469, 21.791], [9.424, 0.493, 19.665], [2.079, 5.726, 22.276], [2.242, 2.26, 20.158], [7.795, 8.864, 16.454], [8.7, 2.227, 23.755], [8.702, 9.223, 23.756], [2.6, 4.403, 17.861], [0.964, 0.476, 21.99], [6.215, 3.977, 21.991], [0.642, 9.227, 23.802], [6.422, 5.546, 18.204], [9.996, 0.475, 23.382], [8.263, 6.608, 17.799], [9.938, 8.769, 19.521], [2.08, 9.225, 22.276], [3.519, 4.944, 12.438], [8.701, 5.727, 23.758], [6.024, 7.569, 18.716], [9.212, 4.184, 19.556], [8.272, 0.788, 15.252], [9.248, 6.206, 14.942], [7.535, 5.733, 20.192], [3.285, 8.397, 16.032], [1.056, 7.422, 19.34], [5.984, 0.647, 19.617], [8.743, 7.47, 21.798], [3.45, 9.223, 23.749], [8.744, 0.471, 21.799], [0.641, 2.226, 23.803], [1.749, 9.621, 16.582], [4.61, 9.562, 19.604], [9.38, 7.417, 16.367], [6.216, 0.478, 21.99], [3.49, 3.973, 21.792], [0.962, 3.976, 21.988], [4.743, 7.476, 23.377], [6.06, 0.485, 17.665], [7.332, 9.227, 22.283], [2.078, 2.227, 22.275], [10.212, 3.919, 17.818], [5.889, 2.226, 23.804], [4.872, 5.358, 19.586], [9.968, 2.311, 19.89], [7.474, 1.806, 20.149], [4.743, 0.475, 23.376], [9.996, 3.975, 23.382], [3.298, 3.978, 19.632], [4.61, 2.193, 19.175], [0.965, 7.475, 21.989], [6.217, 7.477, 21.992], [1.118, 3.781, 16.361], [4.743, 3.975, 23.376], [5.89, 5.725, 23.804], [7.474, 9.476, 20.12], [4.329, 7.373, 19.888], [6.654, 1.499, 10.512], [7.33, 2.227, 22.282], [3.448, 2.224, 23.746], [3.45, 5.727, 23.747], [0.643, 5.724, 23.802], [9.996, 7.475, 23.381], [7.604, 3.893, 18.3], [8.312, 7.576, 19.647], [3.492, 7.471, 21.791], [6.59, 2.848, 15.823], [2.089, 9.063, 20.229], [8.741, 3.974, 21.799], [7.331, 5.726, 22.284], [5.89, 9.228, 23.803], [2.693, 0.381, 19.436], [2.003, 0.283, 14.981], [8.511, 2.652, 16.711], [3.343, 0.067, 17.541], [1.643, 5.359, 15.459], [3.798, 1.356, 9.412], [2.779, 2.517, 16.053], [5.141, 5.477, 16.755], [2.304, 5.829, 20.21], [0.986, 0.153, 18.422], [6.585, 1.399, 14.134], [6.591, 7.773, 11.99], [3.132, 7.494, 18.409], [0.773, 7.128, 12.72], [4.914, 2.252, 16.933], [10.168, 9.45, 15.999], [3.151, 6.264, 16.574], [9.077, 4.454, 13.602], [4.997, 9.137, 17.288], [10.069, 6.105, 19.719]]}, "run_times": ["melt and quench of 2 cells with the learned potential PET-MAD, 64 runs (162 atoms): 2,003 to 5,338 s each on 4 vCPUs (AMD EPYC, Intel Xeon).", "r²SCAN relaxation, 128 runs (162 atoms): 145 to 901 s each on 16 vCPUs (AMD EPYC, Intel Xeon).", "HSE06 single point, 4 runs (162 atoms): 586 to 920 s each on 16 vCPUs (AMD EPYC, Intel Xeon)."]}